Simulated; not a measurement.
{"subject": "Segregation of O as an interstitial to the metastable form of the coincidence interface of Si-terminated NiSi2(111) with N-terminated TiN(111)", "series": ["Guests as interstitials at the metastable form of the coincidence interface of Si-terminated NiSi2(111) with N-terminated TiN(111), in which the guest changes", "O as an interstitial at the interfaces of NiSi2 (fluorite), in which the other material or the faces that meet changes"], "method": "Plane-wave PAW r²SCAN, at a cutoff of 540 eV, with no spin–orbit coupling, zero-point energy or entropy. The periodic cell has 192 sites and one guest for every 0.88 nm² of the interface, 10.1 Å from its images. Its size is fixed, and its second interface, whose atoms are held, is 16.1 Å away across the NiSi2. The learned potential PET-MAD proposed forms at the interface from 66 starts. r²SCAN relaxed 6 of those forms, mostly the likeliest to be lowest. The perfect crystal, in a cell of 96 sites, was searched likewise. The potential also started the guest on the host's sites, with that atom pushed into a hole or onto the face, and in further holes. Forms that DFT found lower from those are included. Throughout, the perfect crystal included, the guest is an added atom. It may prefer another sort of site, which isn't compared here. A guest beside a vacancy wasn't tried, and a large one may lie lower there. Nor was it tried on the sites of the TiN or inside that, where it may lie lower. Relaxations ran to 0.015 eV/Å, looser than the program's default, on 4 k-points with a Gaussian smearing of 0.25 eV. Each energy is a single point on 27 k-points, at a smearing of 0.15 eV, with a search for lower electronic states, extrapolated to no smearing. In those the program solves a few k-points and interpolates to the rest, which isn't its default, and the search's trials take a coarser mesh. The other cells' meshes are about as dense. The other methods are such single points on r²SCAN's lowest structures, scaled to their own volume of NiSi2: PBEsol (510 eV, lengths × 1.0007) and RPBE (510 eV, lengths × 1.0174). Neighbours are an element's atoms up to 1.25 times as far as its nearest. A segregation energy is a form's energy less that of the guest's lowest form in the perfect crystal, so a negative one means that the interface binds it. Whether the guest would dissolve or precipitate isn't tested.", "known_errors": "In our tests on 6 cases at interfaces, twice the area moved the lowest segregation energy by 0.04 eV on average (8% of the mean size, and at most 0.11 eV), and the change in the work of separation by 0.07 eV on average (8% of the mean size, and at most 0.18 eV). Harder searches on other potentials found a form over 0.05 eV lower, in the bulk or at the interface, in none of 20 random cases, and on the faces in 4 of 20. None of those tests had a compound wire or SiO2. An added guest in a conducting compound has many forms. ", "lab_check": "Too few measurements could be compared to pass or fail our segregation energies at interfaces. Against the only one, a loosely measured enthalpy at Al's interface with Al₂O₃, r²SCAN bound the guest too weakly, by 57% of the measured size.", "clean_interface": {"method": "r²SCAN", "surface_cells_of_wire_and_partner": [7, 12], "angle_between_their_shortest_lattice_vectors_deg": 10.9, "wire_strain_percent": 0, "partner_principal_strains_percent": [-2.8, -2.8], "wire_thickness_A": 16.1, "partner_thickness_A": 8.8, "wire_atoms_in_a_full_layer": 21, "wire_atoms_added_at_the_interface": 3, "wires_outer_layers": [{"atoms": 4, "spacing_from_the_partners_first_layer_A": 0.84}, {"atoms": 20, "spacing_from_the_partners_first_layer_A": 2.89}], "pairs_across_the_interface": {"Ni-N": {"shortest_A": 2.85}, "Ni-Ti": {"shortest_A": 3.93}, "Si-N": {"shortest_A": 1.74, "within_2.18_A": {"pairs_per_nm2": 18.2, "mean_A": 1.81}}, "Si-Ti": {"shortest_A": 2.69, "within_3.25_A": {"pairs_per_nm2": 15.9, "mean_A": 2.83}}}, "a_layer_of_the_wire": "It has 3 planes, over which its values are means. The outermost plane is 1.34 Å from the partner's first layer.", "parted_face": "The faces keep the interface's own arrangement or number of atoms, so they aren't both perfect.", "work_of_adhesion_against_a_perfect_face_J_m2": 2.2, "work_of_parting_one_layer_within_the_wire_J_m2": 2.13, "found_by": "learned potentials' searches over translations and the number of the wire's formula units, with the lowest forms relaxed in r²SCAN. The orientation and termination were chosen, and the interface was kept sharp."}, "doubts": ["Some of these results are doubtful; see the notes after them."], "in_the_perfect_crystal": [{"form": "interstitial", "r²SCAN": {"nearest_site_of_the_clean_cell_A": 1.39, "guest_to_neighbours_A": {"Si": [1.67, 1.67], "Ni": [1.9]}, "guest_Voronoi_volume_A3": 11.4, "largest_move_of_the_host_A": 0.43, "guest_Bader_charge_e": -1.66}}], "at_the_interface": [{"form": "interstitial, 1.6 Å from the plane", "such_places_per_nm2": 1.14, "r²SCAN": {"nearest_site_of_the_clean_cell_A": 1.45, "guest_to_neighbours_A": {"Si": [1.62, 1.81], "Ni": [2.08, 2.17]}, "guest_Voronoi_volume_A3": 11.6, "largest_move_of_the_host_A": 0.39, "guest_Bader_charge_e": -1.64, "segregation_energy_eV": -1.59}}, {"form": "interstitial, 1.7 Å from the plane", "such_places_per_nm2": 1.14, "r²SCAN": {"nearest_site_of_the_clean_cell_A": 1.37, "guest_to_neighbours_A": {"Si": [1.67, 1.7], "Ni": [1.97]}, "guest_Voronoi_volume_A3": 12.1, "largest_move_of_the_host_A": 0.51, "guest_Bader_charge_e": -1.64, "segregation_energy_eV": -1.36}}, {"form": "interstitial, 1.5 Å from the plane", "such_places_per_nm2": 1.14, "r²SCAN": {"nearest_site_of_the_clean_cell_A": 1.72, "guest_to_neighbours_A": {"Si": [1.7, 1.71], "Ni": [2.06]}, "guest_Voronoi_volume_A3": 10.9, "largest_move_of_the_host_A": 0.54, "guest_Bader_charge_e": -1.65, "segregation_energy_eV": -1.34}}, {"form": "interstitial, 1.1 Å from the plane", "such_places_per_nm2": 1.14, "r²SCAN": {"nearest_site_of_the_clean_cell_A": 1.38, "guest_to_neighbours_A": {"Si": [1.65, 1.72], "Ni": [1.91]}, "guest_Voronoi_volume_A3": 10.5, "largest_move_of_the_host_A": 0.44, "guest_Bader_charge_e": -1.62, "segregation_energy_eV": -1.21}}, {"form": "interstitial, 1.5 Å from the plane", "such_places_per_nm2": 1.14, "r²SCAN": {"nearest_site_of_the_clean_cell_A": 1.35, "guest_to_neighbours_A": {"Si": [1.66, 1.81], "Ni": [2.13, 2.24]}, "guest_Voronoi_volume_A3": 10.4, "largest_move_of_the_host_A": 0.33, "guest_Bader_charge_e": -1.63, "segregation_energy_eV": -1.13}}, {"form": "interstitial, 1.8 Å from the plane", "such_places_per_nm2": 1.14, "r²SCAN": {"nearest_site_of_the_clean_cell_A": 1.22, "guest_to_neighbours_A": {"Si": [1.7, 1.71], "Ni": [2.07]}, "guest_Voronoi_volume_A3": 12.4, "largest_move_of_the_host_A": 1.51, "guest_Bader_charge_e": -1.66, "segregation_energy_eV": -1.03}}], "lowest_form": {"segregation_energy_eV": {"r²SCAN": -1.59, "PBEsol": -1.42, "RPBE": -1.39}, "agreement": "The methods agree on the sign. In r²SCAN, PBEsol and RPBE the interface binds the guest. They span 0.20 eV, or 13% of the largest."}, "cohesion": {"method": "The cell is parted between its two materials by 13 Å of vacuum, with a dipole correction, and relaxed. The change in the work of separation is the guest's energy on the faces less that in its lowest form at the interface (Rice and Wang's measure), so a positive one strengthens it and a negative one embrittles it. This is ideal brittle parting, with no plasticity, and it matters only as far as the guest gathers there. r²SCAN relaxed 9 forms on the faces, all but one from the potential. The two materials stay joined at the cell's second interface.", "lab_check": "This sort missed its lab check, of the sign of a guest's effect on adhesion. With the guest in the lowest form that counted on either face, r²SCAN (in some cases r²SCAN+rVV10) had the right sign in 12 of 13 cases where it lowers a measured adhesion, and in 6 of 11 where it raises one (3 of 11 before we found values on oxides' faces unsound, and stopped counting them). With the guest kept on the wire's face those were 9 of 13 and 9 of 11. Most of the measurements are loose, and a bare face can be far more reactive than a real one.", "doubts": ["Some of these results are doubtful; see the notes after them."], "with_the_guest_on_the_face_of_the_wire": {"form": "added, in the outermost plane of the face of NiSi2", "r²SCAN": {"guest_to_neighbours_A": {"Si": [1.69, 1.69]}, "largest_move_of_the_host_A": 0.22, "guest_Bader_charge_e": -1.65, "change_in_work_function_eV": -0.03, "segregation_energy_eV": -2.89}, "change_in_work_of_separation_eV_per_guest": {"r²SCAN": -1.3, "PBEsol": -1.42, "RPBE": -1.39}, "at_this_coverage": {"r²SCAN": {"J_m2": -0.24, "percent_of_the_clean_work": -9.1}}, "agreement": "The methods agree on the sign. In r²SCAN, PBEsol and RPBE it lowers the work of separation of the interface. They span 0.12 eV, or 8% of the largest."}, "with_the_guest_on_the_face_of_the_other_material": {"form": "added, on an atom of Ti that has come out through the N layer of the face of TiN", "r²SCAN": {"guest_to_neighbours_A": {"Ti": [1.62]}, "largest_move_of_the_host_A": 0.29, "guest_Bader_charge_e": -0.86, "change_in_work_function_eV": 2.8, "segregation_energy_eV": 0.57}, "change_in_work_of_separation_eV_per_guest": {"r²SCAN": 2.16, "PBEsol": 2.27, "RPBE": 1.39}, "at_this_coverage": {"r²SCAN": {"J_m2": 0.39, "percent_of_the_clean_work": 15.1}}, "agreement": "The methods agree on the sign. In r²SCAN, PBEsol and RPBE it raises the work of this parting, which isn't the easiest. They span 0.88 eV, or 39% of the largest."}, "notes_on_the_results": {"doubts": ["Relaxed again without the guest, the host of the form on the TiN ends in another form, 0.19 eV below the clean parted cell in r²SCAN. The guest's energies there count from that host. If it takes that form only once the guest has gone, they're too high by as much.", "A form on the TiN that relaxed about 3.1 eV lower than the one given there isn't counted, since in it the guest has sunk into the other material, or displaced one of its atoms.", "The clean NiSi2 parts more easily within itself, so this isn't where the joint would break, and its own atoms may also gain by staying on the other face.", "So its faces are metastable, and the value of a guest that disturbs them is unsure by up to about 1.4 eV."]}}, "structure": {"about": "The lowest form at the interface, relaxed in r²SCAN, in Å, from the guest outwards. The interface is normal to z.", "cell": [[9.52, 3.298, 0.0], [-7.616, 6.596, 0.0], [-0.098, -0.269, 24.873]], "atoms": "O 0.00 0.00 0.00; Si 0.22 -0.13 1.60; Si -1.18 -0.62 -1.23; Ni 0.97 -1.68 -0.74; Ni -1.30 1.64 -0.55; N -0.87 0.83 2.46; N -0.11 -1.73 2.23; N 1.75 0.44 2.22; Si 0.75 2.57 -1.36; Ni -1.14 -2.81 -0.60; Si 2.81 -0.57 -1.29; Si -1.67 -2.39 1.45; Ni 2.81 1.61 -0.65; Si 2.31 2.01 1.47; Si -1.13 1.59 -2.81; Si -3.32 0.81 0.51; Si 0.82 -1.66 -2.94; Ni -3.14 -1.56 -0.41; Si 2.77 -2.65 0.40; Ni -1.12 -0.58 -3.66; N -2.76 -1.45 2.44; Ti -1.33 -0.76 3.68; Si -1.39 3.71 0.50; N 1.09 3.12 2.29; Ti 0.62 1.49 3.70; Si 0.73 -3.80 -1.35; Ti 1.67 -1.41 3.50; Si 2.71 1.60 -2.91; Si -3.07 2.75 -1.26; N 2.83 -2.48 2.17; Si -3.03 -1.69 -2.77; Ti -2.20 1.97 3.36; N -3.71 1.27 2.20; Si 0.78 0.49 -4.46; N -1.77 3.63 2.24; Ni 0.77 2.66 -3.73; Ni 2.71 -0.58 -3.75; Si 4.64 0.29 0.50; Ni 0.68 4.69 -0.65; N 0.36 -0.25 4.78; N -1.75 -4.00 2.30; Ni 4.65 -1.70 -0.64; Si -4.85 -0.49 -1.31; N 3.69 2.45 2.45; Ti 3.51 0.78 3.56; Ti -0.26 -3.49 3.67; N 4.73 -0.16 2.25; Si -1.13 -2.76 -4.42; Ni -5.01 1.76 -0.70; Ti -4.15 -0.30 3.38; Si -3.00 0.53 -4.42; N -2.56 0.34 4.74; Ni 0.77 -3.88 -3.72; N -0.65 2.55 4.78; Ni -3.00 2.72 -3.67; Ti -0.35 4.18 3.57; N -1.59 -2.45 4.81; N 2.23 1.95 4.83; Si 4.60 -1.66 -2.87; Si 0.76 4.87 -2.90; N 3.18 -0.84 4.74; N 1.35 -3.01 4.74; Ti 4.44 -1.92 3.35; Si 2.70 -2.78 -4.44; Si -1.12 3.83 -4.42; Si -4.92 1.64 -2.93; Si -1.13 -0.56 -5.98; Ti -0.93 0.89 6.00; Ni -4.90 -0.57 -3.70; Ti 0.04 -1.89 6.01; Ti 1.93 0.31 6.03; Si 4.60 0.53 -4.45; Ti -5.08 2.47 3.31; N -3.47 3.05 4.65; Si 6.48 -0.57 -1.20; Si 2.69 -0.56 -6.03; Si 0.77 2.71 -6.00; Ti -2.87 -1.36 6.00; N -4.46 -1.91 4.76; Si -6.79 0.53 -0.25; Ni 0.77 0.51 -6.80; Ti 0.97 3.10 6.07; Ti 2.88 -2.46 5.98; Si 0.76 -3.86 -6.01; Ti -3.80 1.40 5.93; N -5.34 0.86 4.73; Ti 6.26 0.26 3.54; Si -3.01 2.74 -5.98; Ti -1.86 3.62 6.01; N -1.26 -0.79 7.16; N 0.67 1.41 7.24; Ni -1.14 -2.74 -6.79; Ni -3.01 0.55 -6.78; N -6.79 1.95 2.41; Ni 6.49 -0.56 -3.68; Ti -1.89 -4.08 6.03; N 1.64 -1.40 7.25; Ti 4.74 -0.27 6.03; Si -4.92 -0.56 -5.99; Si 0.78 -1.68 -7.55; N 6.01 -1.35 4.76; Ni 2.69 -2.77 -6.77; Si -1.12 1.66 -7.55; N -2.18 2.00 7.24; Ti -6.93 0.34 3.68; Ni -1.12 3.86 -6.77; N -0.31 -3.55 7.24; N 3.50 0.83 7.29; Si -6.84 0.50 -4.41; Si 2.67 1.65 -7.53; Ni 4.59 0.55 -6.80; N -4.12 -0.21 7.21; Si -3.04 -1.64 -7.56; Ti -5.72 -0.81 6.02; Ti 0.32 -0.37 8.39; N -0.32 4.18 7.29; Si -8.20 1.46 1.49; N -3.23 -2.99 7.26; Ti -2.43 0.35 8.38; N 4.46 -1.90 7.31; Si 6.49 -0.55 -5.99; Ti -1.67 -2.37 8.41; Ti -0.52 2.50 8.54; Si 4.59 -1.65 -7.55; Ti 2.24 1.89 8.53; Si 0.79 4.94 -7.52; Ti -6.61 1.96 6.01; Si -4.95 1.62 -7.52; Ti 1.24 -3.08 8.53; Si 0.76 0.54 -9.12; N -5.03 2.50 7.26; Ti 3.12 -0.82 8.59; Si -1.15 -2.73 -9.12; Ni -6.84 0.53 -6.72; Si -3.02 0.56 -9.11; N -0.82 0.81 9.56; N -8.25 1.43 4.82; Ti -3.42 3.01 8.57; N -0.08 -1.98 9.57; Ti -4.48 -1.81 8.53; Si 2.68 -2.77 -9.10; N 1.78 0.23 9.73; Si -1.12 3.87 -9.10; Ni 0.78 -1.69 -9.87; N -2.86 -1.21 9.56; Ni -1.10 1.69 -9.87; Ti -5.32 0.88 8.51; N -6.96 0.32 7.28; Si 4.56 0.57 -9.12; N 1.08 3.07 9.79; Ni 2.65 1.70 -9.83; N 2.84 -2.54 9.63; N -1.80 3.61 9.63; N -3.66 1.32 9.70; Ni -3.08 -1.62 -9.88; Ti 6.06 -1.27 8.59; N -1.88 -3.93 9.73; Si -1.13 -0.54 -10.60; N 4.72 -0.17 9.63; Si 0.39 0.47 10.86; Si 2.64 -0.50 -10.59; Ni 4.58 -1.64 -9.88; Ni 0.82 4.96 -9.82; Si 0.77 2.80 -10.72; Ni -4.96 1.61 -9.82; Si -0.98 -2.86 10.88; Si -3.17 0.02 10.87; Si -3.06 2.71 -10.57; Si -6.85 0.55 -9.05; N -5.76 -0.70 9.78; Si 0.80 -3.86 -10.72; Si -4.98 -0.55 -10.73; Si -1.40 3.58 11.30; Si 2.62 -2.86 11.31; Ti -8.29 1.43 8.52; N -6.69 1.85 9.78; Ni 0.64 2.58 11.85; Ni -1.24 -0.79 12.06; Si 4.55 0.19 11.31; Ni 2.58 -0.70 12.08; Si 0.78 -1.59 -12.27; Si -1.19 1.67 -12.26; Si 6.54 -0.53 -10.59; Ni 0.73 -4.13 11.85; Si 2.59 1.73 -12.19; Si -6.96 0.31 10.66; Si -3.03 -1.66 -12.28; Ni -3.23 2.48 12.10; Ni -5.12 -0.83 11.84; Si 4.57 -1.62 -12.21; Si 0.84 5.00 -12.18; Si -4.97 1.59 -12.19; Ni 6.44 -0.85 12.08"}, "notes_on_the_results": {"doubts": ["The clean interface is only metastable. "]}, "run_times": ["relaxations with the learned potential PET-MAD, which propose the guest's sites, 4 runs (96 to 192 atoms): 267 to 512 s each on 16 vCPUs (AMD EPYC).", "r²SCAN relaxation, 13 runs (96 to 193 atoms): 122 to 888 s each on 8 vCPUs (AMD EPYC).", "r²SCAN single point, with a search for lower electronic states, in the DFT code, 2 runs (96 to 97 atoms): 524 to 556 s each on 8 vCPUs (AMD EPYC, Intel Xeon).", "PBEsol stresses of the perfect crystal, for its lattice, in the DFT code (3 atoms): 6 s on 16 vCPUs (AMD EPYC).", "PBEsol single point, with a search for lower electronic states, in the DFT code, 2 runs (96 to 97 atoms): 257 to 288 s each on 8 vCPUs (AMD EPYC, Intel Xeon).", "RPBE stresses of the perfect crystal, for its lattice, in the DFT code (3 atoms): 6 s on 16 vCPUs (AMD EPYC).", "RPBE single point, with a search for lower electronic states, in the DFT code, 2 runs (96 to 97 atoms): 280 to 368 s each on 8 vCPUs (AMD EPYC, Intel Xeon).", "r²SCAN single point, with a search for lower electronic states, in the DFT code, 5 runs (192 to 193 atoms): 734 to 5,044 s each on 16 vCPUs (AMD EPYC, Intel Xeon, Intel Xeon 6975P-C).", "r²SCAN single point, with a search for lower electronic states, in the DFT code, 6 runs (193 atoms): 46 to 50 s each on one H200.", "PBEsol single point, with a search for lower electronic states, in the DFT code, 6 runs (192 to 193 atoms): 407 to 1,799 s each on 16 vCPUs (AMD EPYC, Intel Xeon).", "RPBE single point, with a search for lower electronic states, in the DFT code, 6 runs (192 to 193 atoms): 372 to 3,729 s each on 16 vCPUs (AMD EPYC, Intel Xeon).", "r²SCAN relaxation, 13 runs (192 to 193 atoms): 323 to 3,198 s each on 16 vCPUs (AMD EPYC, Intel Xeon, Intel Xeon Platinum 8488C).", "r²SCAN relaxation, 3 runs (192 to 193 atoms): 17 to 26 s each on one H100.", "r²SCAN single point, with a search for lower electronic states, in the DFT code (193 atoms): 88 s on one H100.", "PBEsol single point, with a search for lower electronic states, in the DFT code (193 atoms): 41 s on one H100.", "RPBE single point, with a search for lower electronic states, in the DFT code (193 atoms): 47 s on one H100."]}